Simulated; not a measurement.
{"formula": "K3Pb2TaS6", "space_group": "C2/m", "property": "refractive index and optical absorption", "method": {"name": "r²SCAN+rVV10 by independent particles, moved to HSE06's gap, without excitons, local fields, phonons or spin–orbit coupling", "program": "dft", "known_error": "In our tests on 54 crystals with direct gaps over 1.2 eV, it missed the refractive index measured below the gap by 3% on average, while Abbe numbers were about a quarter too high, and absorption near the edge was often only half the measured."}, "notes": ["If p, d or f levels of Pb form a band edge, spin–orbit coupling mixes them, which can shrink the spread between polarisations.", "The onsets share the error of HSE06's gap. In our tests on 56 compounds of Tl, Pb or Bi, HSE06 without spin–orbit coupling missed the measured gap by 0.5 eV on average, and was usually too wide.", "Coordinates of k are in the reciprocal axes of the conventional cell.", "The remaining notes are on the crystal's structure and ground state.", "With spin–orbit coupling a gap in r²SCAN+rVV10 is usually too narrow, so it needn't be nearer the real one than the gap without."], "caution": "Some of these results are doubtful; see the notes after them.", "values": {"refractive_index_at_long_wavelengths": 2.83, "electronic_permittivity": 8.09, "refractive_index_at_589_nm": 3.74, "refractive_index_at_589_nm_by_polarisation": {"perpendicular to the ab plane": 2.57, "along b": 4.22, "along a": 4.43}, "birefringence_at_long_wavelengths": 0.67, "birefringence_at_589_nm": 1.856, "abbe_number": null, "onset_of_direct_absorption_at_1_per_μm_eV": 1.83, "onset_above_band_gap_eV": 0.02, "onset_of_direct_absorption_at_10_per_μm_eV": 1.94, "direct_absorption_at_589_nm_per_μm": 32, "efficiency_of_an_ideal_solar_cell_0.5_μm_thick_by_direct_absorption_percent": 26.0}, "structure": {"cell": {"a": 7.11, "b": 12.262, "c": 7.438, "beta": 108.7}, "sites": [["K", "2a", 0, 0, 0], ["K", "4g", 0, 0.3227, 0], ["Pb", "4h", 0, 0.165, 0.5], ["Ta", "2d", 0, 0.5, 0.5], ["S", "4i", 0.2834, 0, 0.7045], ["S", "8j", 0.2114, 0.3557, 0.7016]], "relaxed_in": "r²SCAN+rVV10", "starting_structure": "a calculated one from the Alexandria database"}, "ground_state": {"method": "r²SCAN+rVV10", "program": "dft", "energy_above_hull_meV_per_atom": 41, "magnetic_order": "none"}, "notes_on_the_results": {"notes": ["Every transition is moved up by 0.43 eV, which makes the least direct gap 1.82 eV, as in HSE06. That is also its band gap, to within 0.02 eV.", "The transition across r²SCAN+rVV10's least direct gap, at the zone-boundary point k = (0.5, 0.5, −0.5), is allowed: its Kane energy 2|p|²/m is 1.23 eV, as a mean over polarisations.", "Some polarisation reaches 1 per μm at 1.82 eV, and at 2.98 eV all of them do, a spread of 1.16 eV. The first polarisation lies along b and the last perpendicular to the ab plane, 90° apart.", "Up to 9 eV, the mean ε₂, smoothed by 0.1 eV, has peaks of 12 at 2.2 eV, 5.3 at 3.4 eV, 7.5 at 4.9 eV and 9.4 at 6.3 eV.", "Light of 589 nm lies above the direct gap, so the index there is the real part of a complex one, which we haven't tested and which can change fast with the wavelength. The mean index doesn't rise from 656 nm to 486, where it is 4.06 and 2.09, so it has no Abbe number.", "The mean indices, the absorption, its onsets and the efficiency are from n and k averaged over the three principal polarisations, whose permittivities are the eigenvalues of the complex tensor. The electronic permittivity is the mean of those eigenvalues in the static limit, and so needn't be the mean index squared. At 589 nm the three polarisations have indices of 2.57, 4.22 and 4.43, and coefficients 4πk/λ of 0.12, 48 and 49 per μm. The onsets that are given for single polarisations are for linear ones, which needn't be these. Where the polarisations differ much, a real film or powder can be far from their mean, depending on its grains' size and orientation.", "Sunlight (AM1.5G) offers 19.5 mA/cm² above the band gap of 1.81 eV, of which a film 500 nm thick on a mirror, with no reflection at its front, absorbs 18.7. With only the radiative loss of a perfect absorber with that gap, a film's efficiency would be 26.0%.", "Spin–orbit coupling, which is left out, narrows the least direct gap by 0.16 eV, and may move the onsets by as much.", "The remaining notes are on the crystal's structure and ground state.", "Spin–orbit coupling narrows the gap in r²SCAN+rVV10 little, if at all. In our tests on such compounds of Pb, Bi or Po, that gap was typically 20 to 30% narrower than HSE06's, which may itself be too wide."]}, "run_times": {"this_property": ["HSE06 single point with band energies (12 atoms, 63 k-points, bands at 8 k-points): 22 s on 16 vCPUs (Intel Xeon).", "r²SCAN+rVV10 single point with independent-particle optics (12 atoms, 63 k-points, 113 bands, k·p interpolation between the k-points): 65 s on 4 vCPUs (Intel Xeon).", "r²SCAN+rVV10 single point with independent-particle optics (12 atoms, 63 k-points, 1 k-point for the optics, 24 empty bands): 50 s on 4 vCPUs (Intel Xeon).", "Together these used 14 vCPU-minutes."]}}